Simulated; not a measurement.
{"subject": "A step of wet etching: the Si–C bond of Si(NH₂)₃–CH₂SiH₃, attacked in water by H₃O⁺ (hydrolysis), with 3 further water molecules", "context": "The cluster is a free molecule that stands for one site of SiCN, with no lattice to hold it. The etchant is met in acid baths. Clusters and etchants are crossed systematically, so this needn't be a workable etch, and one step's rate isn't a film's etch rate.", "cluster_smiles": "N[Si:1](N)(N)[CH2:2][SiH3]", "etchant_smiles": "[OH3+:3]", "numbered_atoms": "1 is the centre, 2 leaves it, and 3 or an atom like it attacks. Protons on N, O, S and halogens are free to move, so the names are of the starting forms.", "total_charge": 1, "method": {"search": "A learned potential (OrbMol-v2), with a correction for the solvent that we fitted to DFT, searched at random for the complexes, intermediates and saddles, with protons passing directly or by way of the other molecules. It kept only paths on which the named etchant breaks the named bond, though a water may bind the centre too, and which leave the cluster's other bonds whole. So an attack by another of the molecules, on another bond or on a capping group may be faster. Most of that search ran on a quicker network that we taught to copy the potential, which then refined the lowest. All structures are closed shells, so no path by way of radicals, or of the solid's own electrons and holes, was searched.", "structures_and_vibrations": "B3LYP-D4 in PySCF, in a C-PCM continuum of water with SMD's radii (but at least 2 Å for metals), then converged the lowest candidates, followed each saddle downhill to both its ends by relaxations in short steps, and gave the vibrations, by differences of its forces. Its basis is def2-SVP on H to F, and def2-TZVP on heavier atoms without the main groups' f functions, with diffuse functions on N, chalcogens and halogens. Every structure, vibration and energy here is from DFT or beyond. ", "energies": "Final energies are single points by PySCF, in the def2-TZVPD basis with density fitting, in SMD's continuum of water at 25 °C, with SMD18's radii for Br and I and at least 2 Å for each metal. Elements past Kr have def2's scalar-relativistic core potentials, and there is no other relativity, no spin–orbit coupling and no counterpoise correction. The second continuum is C-PCM, with 1.2 times the van der Waals radii (1.32 Å for H, and at least 2.4 Å for metals) and no surface tensions. The values in a vacuum are on the same structures. There most ions with two or more negative charges don't bind their last electrons, which only the basis holds in. CCSD(T) is a composite estimate of its basis limit in a vacuum, with ωB97M-V's solvation energy added: Hartree–Fock in quadruple zeta, MP2's correlation extrapolated from triple and quadruple zeta (both by PySCF), and Psi4's DLPNO-CCSD(T) less its local MP2 in triple zeta, with its normal cut-offs, but for a tight one on pairs and looser ones on triples. The bases are jun-cc-pV(n+d)Z for H, B to F and Al to Cl, cc-pwCVnZ for the d block, and aug-cc-pwCVnZ less its highest diffuse shell for the heavier p block, with core potentials from Cu on. The d block's outer cores and the heavier p block's d shells are correlated, and other cores are frozen. On 14 small reactions of ours, the local approximation was 0.014 eV (0.6% of their mean size) from canonical CCSD(T) on average, and at most 0.04 eV (3%), and bound every complex a little too weakly.", "charges_and_bond_orders": "Charges, Wiberg's bond orders (both in intrinsic atomic orbitals) and frontier levels are ωB97M-V's in SMD. Atoms are numbered by their lines in that point's own structure, and angles are in degrees.", "free_energies": "A free energy adds to each method's energy the zero-point and thermal terms of a rigid rotor and harmonic oscillator, with Grimme's free-rotor entropy for soft modes, at 1 mol/L. Each state is the lowest arrangement that was found for it, with no symmetry number or entropy of conformers, so values are for one bond. Changes of conformer and of hydrogen bonds, the moves of protons away from an intermediate's centre or within the reactants' and products' complexes, and a metal's uptake of water are all taken to be fast.", "barriers_and_rates": "The barrier is the largest rise in free energy along the path, from the separate reactants, their complex, or any intermediate that is reached before that rise's top. B3LYP-D4, with estimated thermal terms, judges which minima off the path are so reached. But where such a minimum seemed deep enough to raise the barrier, and its way in lay within about 30 kJ/mol of that top, ωB97M-V at 25 °C settles it for all methods. Every method's barrier is along the path that is lowest by ωB97M-V, which needn't be its own lowest. Rates are Eyring's, with no tunnelling or recrossing. The continuum is that of pure water at 25 °C at every temperature, which is a rough stand-in for a hot or concentrated bath, and its own entropy is counted in the energy. Bringing molecules together costs a gas's entropy here, so a barrier from the separate reactants probably grows too fast with temperature, by roughly 15 kJ/mol in 100 K, and these rates give no reliable activation energy."}, "known_errors": "These calculations missed their check against measurements, in every method. On 31 measured rates of molecules in water, ωB97M-V's barriers are 13 kJ/mol (17%) off on average, which is over a hundredfold in rate. It orders 49 of 53 clearly different pairs of molecules' rates rightly, but its differences are about as far off as the measured ones are large. Against 19 etch rates of Si, Ge and their compounds, each taken as one site's barrier, it's 27 kJ/mol (30%) off, and orders only 16 of 21 clear pairs rightly, so it doesn't predict selectivities. Its 22 activation energies are 30 kJ/mol (51%) too low on average. No molecule tested an oxidation, fluoride's attack on Si, or any bond of Si or Ge but Si–O, and nothing tested HfO₂, ZrO₂, a low-k film or any III–V compound but AlN. Water's own path also runs in such a bath, so a barrier above water's doesn't mean that this etchant slows the step. In our own tests, three new searches in place of the one, with an earlier and less thorough way of following them up, moved 102 barriers by 4 kJ/mol (6%) on average, 13 of them by over 10, and by at most 26. Converging and vibrating the structures again in a triple-zeta basis on every atom moved 21 smaller cases' barriers by 1.2 kJ/mol (1.4%) on average, and by at most 4. The forces leave out the grid's response. Adding it, on a finer grid, moved 34 structures' free energies by 0.3 kJ/mol on average (0.4% of a typical barrier), and by at most 3.", "separate_reactants": {"about": "The zero of every level is the cluster alone at 1 mol/L, and the etchant together with its waters at 1 mol/L, each in the continuum.", "cluster": {"centre": "Si2", "centre's_charge": 1.68, "centre's_neighbours": [{"atoms": "Si2–C5", "group": "CH₂(Si), which leaves", "length_ang": 1.873, "bond_order": 0.75, "charge": -1.12}, {"atoms": "Si2–N1", "group": "NH₂", "length_ang": 1.722, "bond_order": 0.82, "charge": -1.05, "hydrogen_bonds_accepted": 0, "angle_from_the_leaving_atom": 118}, {"atoms": "Si2–N3", "group": "NH₂", "length_ang": 1.729, "bond_order": 0.81, "charge": -1.05, "hydrogen_bonds_accepted": 0, "angle_from_the_leaving_atom": 106}, {"atoms": "Si2–N4", "group": "NH₂", "length_ang": 1.729, "bond_order": 0.8, "charge": -1.05, "hydrogen_bonds_accepted": 0, "angle_from_the_leaving_atom": 106}], "highest_filled_eV": -9.201, "lowest_empty_eV": 0.917}, "etchant_with_its_waters": {"molecules": "H₃O⁺ + 3 H₂O", "highest_filled_eV": -12.24, "imaginary_modes_counted_as_real_per_cm": ["30i"]}}, "mechanism": "associative: the centre takes a new group, and the bond breaks afterwards", "lowest_path_found": [{"point": "the reactants' complex", "molecules": "Si₂CH₁₂N₃⁺ + 4 H₂O", "free_energy_at_25_C_kJ_per_mol": {"ωB97M-V": -26.4, "PBE0-D3(BJ)": -35.3, "r²SCAN-D4": -30.7, "LC-ωPBE-D3(BJ)": -30.2, "ωB97M-V in C-PCM": -31.8}, "energy_without_thermal_terms_by_ωB97M-V_kJ_per_mol": -94.5, "centre": "Si2", "centre's_charge": 1.71, "centre's_neighbours": [{"atoms": "Si2–C5", "group": "CH₂(Si), which leaves", "length_ang": 1.846, "bond_order": 0.82, "charge": -1.12}, {"atoms": "Si2–N1", "group": "NH₂", "length_ang": 1.688, "bond_order": 0.91, "charge": -1.03, "hydrogen_bonds_accepted": 0, "angle_from_the_leaving_atom": 112}, {"atoms": "Si2–N3", "group": "NH₃", "length_ang": 1.842, "bond_order": 0.57, "charge": -0.8, "hydrogen_bonds_accepted": 0, "angle_from_the_leaving_atom": 105}, {"atoms": "Si2–N4", "group": "NH₂", "length_ang": 1.724, "bond_order": 0.81, "charge": -1.0, "hydrogen_bonds_accepted": 1, "angle_from_the_leaving_atom": 119}]}, {"point": "saddle 1", "what": "Between the two ends of its descents, Si2–O8 forms, H14 moves from O8 to O9 and H15 moves from O9 to N4.", "unstable_mode_per_cm": "1184i", "that_mode_mostly_changes": ["N4–H15", "O9–H15"], "free_energy_at_25_C_kJ_per_mol": {"ωB97M-V": 28.8, "PBE0-D3(BJ)": 18.8, "r²SCAN-D4": 14.9, "LC-ωPBE-D3(BJ)": 20.6, "ωB97M-V in C-PCM": 25.2}, "energy_without_thermal_terms_by_ωB97M-V_kJ_per_mol": -35.8, "centre": "Si2", "centre's_charge": 1.67, "centre's_neighbours": [{"atoms": "Si2–C5", "group": "CH₂(Si), which leaves", "length_ang": 1.872, "bond_order": 0.79, "charge": -1.11}, {"atoms": "Si2–N1", "group": "NH₃", "length_ang": 1.983, "bond_order": 0.45, "charge": -0.77, "hydrogen_bonds_accepted": 0, "angle_from_the_leaving_atom": 92}, {"atoms": "Si2–N3", "group": "NH₂", "length_ang": 1.707, "bond_order": 0.89, "charge": -1.02, "hydrogen_bonds_accepted": 0, "angle_from_the_leaving_atom": 127}, {"atoms": "Si2–N4", "group": "NH₂", "length_ang": 1.806, "bond_order": 0.65, "charge": -0.9, "hydrogen_bonds_accepted": 1, "angle_from_the_leaving_atom": 114}, {"atoms": "Si2–O8", "group": "OH₂", "length_ang": 1.947, "bond_order": 0.38, "charge": -0.73, "hydrogen_bonds_accepted": 0, "angle_from_the_leaving_atom": 91}], "other_changing_bonds": [{"atoms": "N4–H15", "length_ang": 1.289, "bond_order": 0.44}, {"atoms": "O8–H14", "length_ang": 1.087, "bond_order": 0.55}, {"atoms": "O9–H14", "length_ang": 1.38, "bond_order": 0.29}, {"atoms": "O9–H15", "length_ang": 1.229, "bond_order": 0.42}]}, {"point": "intermediate 1", "what": "an adduct", "molecules": "Si₂CH₁₄N₃O⁺ + 3 H₂O", "free_energy_at_25_C_kJ_per_mol": {"ωB97M-V": -83.9, "PBE0-D3(BJ)": -86.7, "r²SCAN-D4": -89.9, "LC-ωPBE-D3(BJ)": -87.2, "ωB97M-V in C-PCM": -87.1}, "energy_without_thermal_terms_by_ωB97M-V_kJ_per_mol": -174.2, "centre": "Si2", "centre's_charge": 1.68, "centre's_neighbours": [{"atoms": "Si2–C5", "group": "CH₂(Si), which leaves", "length_ang": 1.877, "bond_order": 0.77, "charge": -1.11}, {"atoms": "Si2–N1", "group": "NH₃", "length_ang": 1.996, "bond_order": 0.44, "charge": -0.76, "hydrogen_bonds_accepted": 0, "angle_from_the_leaving_atom": 92}, {"atoms": "Si2–N3", "group": "NH₂", "length_ang": 1.744, "bond_order": 0.78, "charge": -1.0, "hydrogen_bonds_accepted": 1, "angle_from_the_leaving_atom": 122}, {"atoms": "Si2–N4", "group": "NH₃", "length_ang": 1.998, "bond_order": 0.42, "charge": -0.76, "hydrogen_bonds_accepted": 0, "angle_from_the_leaving_atom": 92}, {"atoms": "Si2–O8", "group": "OH", "length_ang": 1.661, "bond_order": 0.74, "charge": -0.93, "hydrogen_bonds_accepted": 0, "angle_from_the_leaving_atom": 117}]}, {"point": "saddle 2", "what": "Between the two ends of its descents, Si2–O10 forms, H12 moves from O9 to N1 and H25 moves from O10 to O9.", "unstable_mode_per_cm": "1007i", "that_mode_mostly_changes": ["N1–H12", "O9–H12"], "free_energy_at_25_C_kJ_per_mol": {"ωB97M-V": -3.4, "PBE0-D3(BJ)": -9.0, "r²SCAN-D4": -19.2, "LC-ωPBE-D3(BJ)": -10.4, "ωB97M-V in C-PCM": -4.8}, "energy_without_thermal_terms_by_ωB97M-V_kJ_per_mol": -90.7, "centre": "Si2", "centre's_charge": 1.65, "centre's_neighbours": [{"atoms": "Si2–C5", "group": "CH₂(Si), which leaves", "length_ang": 1.918, "bond_order": 0.74, "charge": -1.09}, {"atoms": "Si2–N1", "group": "NH₂", "length_ang": 1.859, "bond_order": 0.6, "charge": -0.89, "hydrogen_bonds_accepted": 1, "angle_from_the_leaving_atom": 95}, {"atoms": "Si2–N3", "group": "NH₃", "length_ang": 1.977, "bond_order": 0.46, "charge": -0.75, "hydrogen_bonds_accepted": 0, "angle_from_the_leaving_atom": 164}, {"atoms": "Si2–N4", "group": "NH₃", "length_ang": 1.98, "bond_order": 0.45, "charge": -0.75, "hydrogen_bonds_accepted": 0, "angle_from_the_leaving_atom": 91}, {"atoms": "Si2–O8", "group": "OH", "length_ang": 1.719, "bond_order": 0.63, "charge": -0.94, "hydrogen_bonds_accepted": 0, "angle_from_the_leaving_atom": 103}, {"atoms": "Si2–O10", "group": "OH₂", "length_ang": 2.095, "bond_order": 0.31, "charge": -0.72, "hydrogen_bonds_accepted": 0, "angle_from_the_leaving_atom": 87}], "other_changing_bonds": [{"atoms": "N1–H12", "length_ang": 1.325, "bond_order": 0.41}, {"atoms": "O9–H12", "length_ang": 1.191, "bond_order": 0.46}, {"atoms": "O10–H25", "length_ang": 1.021, "bond_order": 0.66}]}, {"point": "intermediate 2", "what": "an adduct", "molecules": "Si₂CH₁₆N₃O₂⁺ + 2 H₂O", "free_energy_at_25_C_kJ_per_mol": {"ωB97M-V": -89.2, "PBE0-D3(BJ)": -85.7, "r²SCAN-D4": -92.4, "LC-ωPBE-D3(BJ)": -92.4, "ωB97M-V in C-PCM": -92.2}, "energy_without_thermal_terms_by_ωB97M-V_kJ_per_mol": -183.2, "centre": "Si2", "centre's_charge": 1.67, "centre's_neighbours": [{"atoms": "Si2–C5", "group": "CH₂(Si), which leaves", "length_ang": 1.93, "bond_order": 0.72, "charge": -1.08}, {"atoms": "Si2–N1", "group": "NH₃", "length_ang": 1.991, "bond_order": 0.43, "charge": -0.75, "hydrogen_bonds_accepted": 0, "angle_from_the_leaving_atom": 91}, {"atoms": "Si2–N3", "group": "NH₃", "length_ang": 2.014, "bond_order": 0.43, "charge": -0.76, "hydrogen_bonds_accepted": 0, "angle_from_the_leaving_atom": 88}, {"atoms": "Si2–N4", "group": "NH₃", "length_ang": 1.996, "bond_order": 0.43, "charge": -0.75, "hydrogen_bonds_accepted": 0, "angle_from_the_leaving_atom": 91}, {"atoms": "Si2–O8", "group": "OH", "length_ang": 1.732, "bond_order": 0.62, "charge": -0.93, "hydrogen_bonds_accepted": 0, "angle_from_the_leaving_atom": 95}, {"atoms": "Si2–O10", "group": "OH", "length_ang": 1.766, "bond_order": 0.57, "charge": -0.89, "hydrogen_bonds_accepted": 1, "angle_from_the_leaving_atom": 170}]}, {"point": "saddle 3", "what": "Between the two ends of its descents, Si2–C5 breaks and H23 moves from O8 to C5.", "unstable_mode_per_cm": "774i", "that_mode_mostly_changes": ["C5–H23", "O8–H23"], "free_energy_at_25_C_kJ_per_mol": {"ωB97M-V": 53.4, "PBE0-D3(BJ)": 47.5, "r²SCAN-D4": 34.4, "LC-ωPBE-D3(BJ)": 54.4, "ωB97M-V in C-PCM": 56.9}, "energy_without_thermal_terms_by_ωB97M-V_kJ_per_mol": -29.5, "centre": "Si2", "centre's_charge": 1.8, "centre's_neighbours": [{"atoms": "Si2–C5", "group": "CH₂(Si), which leaves", "length_ang": 2.749, "bond_order": 0.14, "charge": -1.17}, {"atoms": "Si2–N1", "group": "NH₃", "length_ang": 1.912, "bond_order": 0.52, "charge": -0.76, "hydrogen_bonds_accepted": 0, "angle_from_the_leaving_atom": 77}, {"atoms": "Si2–N3", "group": "NH₃", "length_ang": 1.938, "bond_order": 0.47, "charge": -0.76, "hydrogen_bonds_accepted": 0, "angle_from_the_leaving_atom": 87}, {"atoms": "Si2–N4", "group": "NH₃", "length_ang": 1.954, "bond_order": 0.46, "charge": -0.76, "hydrogen_bonds_accepted": 0, "angle_from_the_leaving_atom": 86}, {"atoms": "Si2–O8", "group": "OH", "length_ang": 1.661, "bond_order": 0.71, "charge": -0.97, "hydrogen_bonds_accepted": 1, "angle_from_the_leaving_atom": 70}, {"atoms": "Si2–O10", "group": "OH", "length_ang": 1.65, "bond_order": 0.76, "charge": -0.94, "hydrogen_bonds_accepted": 0, "angle_from_the_leaving_atom": 178}], "other_changing_bonds": [{"atoms": "C5–H23", "length_ang": 1.638, "bond_order": 0.26}, {"atoms": "O8–H23", "length_ang": 1.092, "bond_order": 0.55}]}, {"point": "the products' complex", "molecules": "SiH₁₀N₃O₂⁺ + SiCH₆ + 2 H₂O", "free_energy_at_25_C_kJ_per_mol": {"ωB97M-V": -165.4, "PBE0-D3(BJ)": -159.6, "r²SCAN-D4": -172.0, "LC-ωPBE-D3(BJ)": -165.6, "ωB97M-V in C-PCM": -165.7}, "energy_without_thermal_terms_by_ωB97M-V_kJ_per_mol": -251.4, "centre": "Si2", "centre's_charge": 1.8, "centre's_neighbours": [{"atoms": "Si2–C5", "group": "CH₃(Si), which leaves", "length_ang": 4.144, "bond_order": 0, "charge": -0.88}, {"atoms": "Si2–N1", "group": "NH₃", "length_ang": 1.99, "bond_order": 0.43, "charge": -0.76, "hydrogen_bonds_accepted": 0}, {"atoms": "Si2–N3", "group": "NH₂", "length_ang": 1.736, "bond_order": 0.77, "charge": -1.01, "hydrogen_bonds_accepted": 1}, {"atoms": "Si2–N4", "group": "NH₃", "length_ang": 1.947, "bond_order": 0.45, "charge": -0.76, "hydrogen_bonds_accepted": 0}, {"atoms": "Si2–O8", "group": "OH", "length_ang": 1.664, "bond_order": 0.72, "charge": -0.9, "hydrogen_bonds_accepted": 0}, {"atoms": "Si2–O10", "group": "OH", "length_ang": 1.653, "bond_order": 0.74, "charge": -0.94, "hydrogen_bonds_accepted": 0}]}], "net_reaction": {"about": "That bond's reaction with the neutral reagent, between separate molecules in the continuum with no explicit water, each at 1 mol/L but for water, which is pure. Against eight measured equilibria, ωB97M-V's net reactions are 28 kJ/mol (109%) too favourable for the four in which HF replaces a borate's OH, and 6 (47%) off on average for the rest.", "smiles": "N[Si](N)(N)C[SiH3] + O >> C[SiH3] + N[Si](N)(N)O", "free_energy_at_25_C_kJ_per_mol": {"ωB97M-V": -101.9, "PBE0-D3(BJ)": -94.9, "r²SCAN-D4": -105.5, "LC-ωPBE-D3(BJ)": -95.4, "CCSD(T)": -101.1, "ωB97M-V in C-PCM": -106.7}, "energy_without_thermal_terms_by_ωB97M-V_kJ_per_mol": -88.7}, "other_saddles_or_held_points": {"about": "These are the structures' own B3LYP-D4 energies, with no thermal terms, above the reactants' complex. None is on the paths above.", "list": [{"between": ["intermediate 1", "an adduct"], "is_a_saddle": true, "energy_kJ_per_mol": 72.3, "changing_bonds_ang": ["N–H 1.56", "O–H 1.29", "O–H 1.15", "O–H 1.07"]}]}, "starts_in_the_search": 9112, "series": ["Si(NH₂)₃ bound to SiH₃ through a bridge, in which what changes is the bridge", "Si(NH₂)₃–CH₂SiH₃ with each etchant"], "structures_ang": {"the separate cluster": ["N -0.856 1.865 0.237", "Si 0.164 0.522 0.582", "N 0.233 0.484 2.309", "N 1.589 0.833 -0.347", "C -0.424 -1.177 0.057", "Si -0.552 -1.475 -1.781", "H -0.961 2.188 -0.722", "H -1.723 1.988 0.754", "H 0.598 -0.347 2.770", "H 0.529 1.319 2.814", "H 2.253 0.076 -0.503", "H 2.091 1.709 -0.211", "H 0.251 -1.943 0.482", "H -1.416 -1.349 0.510", "H -1.287 -2.736 -2.080", "H -1.280 -0.370 -2.463", "H 0.791 -1.588 -2.408"], "the reactants' complex": ["N 2.263 -0.953 -0.260", "Si 0.914 -0.388 0.584", "N -0.611 -1.316 0.131", "N 0.507 1.179 -0.010", "C 1.104 -0.622 2.404", "Si 2.564 0.238 3.214", "O -2.905 0.262 0.578", "O -2.995 1.603 -1.813", "O -0.422 1.095 -2.657", "O -0.606 -1.639 -2.712", "H 2.877 -1.669 0.122", "H 2.356 -0.870 -1.270", "H -0.677 -2.224 0.606", "H -1.482 -0.776 0.366", "H 0.008 1.171 -1.760", "H 1.259 1.870 0.019", "H 0.179 -0.261 2.888", "H 1.177 -1.703 2.622", "H 2.488 0.107 4.692", "H 3.843 -0.360 2.755", "H 2.576 1.685 2.873", "H -0.340 1.607 0.371", "H -2.787 0.928 1.272", "H -2.969 0.775 -0.267", "H -2.107 1.454 -2.219", "H -3.628 1.208 -2.432", "H -0.547 -0.665 -2.860", "H 0.079 1.674 -3.251", "H -0.653 -1.509 -0.898", "H -1.461 -1.900 -3.086"], "saddle 1": ["N -0.089 -2.109 0.514", "Si -0.647 -0.236 0.854", "N -1.754 -0.799 2.024", "N -1.203 -0.045 -0.854", "C 1.123 0.308 1.136", "Si 1.562 2.100 0.821", "O 2.033 -2.203 -1.563", "O -1.303 1.572 1.156", "O -2.692 1.959 -0.800", "O 1.204 0.237 -2.605", "H -0.867 -2.722 0.246", "H 0.621 -2.180 -0.234", "H -2.384 -0.193 2.540", "H -1.993 1.919 0.390", "H -1.994 0.965 -0.979", "H -0.412 0.097 -1.507", "H 1.366 0.087 2.192", "H 1.802 -0.320 0.537", "H 0.987 2.612 -0.448", "H 3.043 2.234 0.711", "H 1.131 2.988 1.930", "H -1.704 -0.872 -1.193", "H 1.062 0.148 -3.559", "H -2.342 2.672 -1.355", "H 2.036 -2.956 -2.174", "H -1.818 -1.766 2.326", "H -1.579 1.861 2.038", "H 1.555 -0.636 -2.318", "H 0.334 -2.530 1.349", "H 2.923 -2.194 -1.177"], "intermediate 1": ["N 0.427 0.197 1.516", "Si 0.131 0.691 -0.396", "N -1.365 1.458 0.068", "N -0.298 1.091 -2.305", "C 1.755 1.627 -0.490", "Si 3.215 0.592 -1.044", "O -1.741 -1.759 2.265", "O 0.137 -0.904 -0.859", "O 0.283 -2.991 0.919", "O -3.306 -0.576 0.382", "H 1.301 -0.322 1.650", "H 0.493 1.022 2.120", "H -1.786 2.135 -0.567", "H -1.456 1.811 1.021", "H -0.367 2.093 -2.512", "H -1.187 0.667 -2.592", "H 2.009 2.055 0.495", "H 1.666 2.476 -1.188", "H 4.464 1.399 -1.074", "H 2.992 0.048 -2.410", "H 3.434 -0.553 -0.122", "H 0.413 0.711 -2.937", "H -2.404 -1.404 1.618", "H -0.496 -2.718 1.461", "H 0.017 -3.815 0.484", "H -2.646 0.143 0.184", "H 0.237 -1.635 -0.204", "H -2.241 -2.038 3.045", "H -0.322 -0.398 1.904", "H -3.360 -1.101 -0.432"], "saddle 2": ["N -0.654 0.963 0.957", "Si 0.070 0.152 -0.550", "N -1.645 -0.815 -0.736", "N 0.661 -0.965 -2.074", "C 1.880 0.635 -0.142", "Si 2.481 2.219 -0.922", "O -3.213 -1.305 1.781", "O -0.395 1.317 -1.725", "O -0.744 -0.816 2.714", "O 0.410 -1.585 0.571", "H -1.607 1.313 0.823", "H -0.703 0.120 1.978", "H -2.181 -0.932 0.142", "H -2.253 -0.302 -1.382", "H 0.952 -1.909 -1.803", "H -0.051 -1.071 -2.804", "H 2.588 -0.161 -0.435", "H 1.993 0.741 0.951", "H 3.853 2.567 -0.449", "H 1.608 3.374 -0.582", "H 2.553 2.117 -2.405", "H 1.468 -0.533 -2.534", "H -2.373 -1.208 2.297", "H -0.287 -0.604 3.541", "H 0.052 -1.449 1.517", "H -1.551 -1.761 -1.116", "H -0.732 2.150 -1.369", "H -3.435 -2.247 1.832", "H -0.099 1.771 1.249", "H 1.356 -1.777 0.673"], "intermediate 2": ["N -0.554 0.938 1.169", "Si -0.053 0.176 -0.601", "N 0.522 -1.542 0.278", "N 0.407 -0.672 -2.348", "C 1.757 0.816 -0.395", "Si 2.137 2.559 -0.930", "O -2.709 -1.903 1.502", "O -0.623 1.593 -1.417", "O -0.543 -1.417 3.090", "O -1.610 -0.656 -0.628", "H -1.561 1.119 1.203", "H -0.345 0.347 1.982", "H 0.329 -1.563 1.291", "H 0.029 -2.349 -0.114", "H 1.045 -1.472 -2.297", "H -0.432 -1.000 -2.834", "H 2.457 0.155 -0.937", "H 2.053 0.734 0.667", "H 3.565 2.898 -0.649", "H 1.326 3.572 -0.201", "H 1.947 2.772 -2.390", "H 0.854 0.014 -2.963", "H -3.519 -1.427 1.740", "H -1.391 -1.670 2.647", "H -0.289 -2.179 3.631", "H 1.524 -1.718 0.169", "H -1.571 1.673 -1.583", "H -2.314 -0.207 -1.116", "H -0.092 1.837 1.329", "H -2.350 -1.427 0.705"], "saddle 3": ["N -1.365 -1.902 0.304", "Si -0.066 -0.716 -0.445", "N 1.232 -2.093 -0.023", "N -1.521 0.577 -0.613", "C -0.043 -0.053 2.223", "Si 0.748 1.165 3.343", "O -0.209 0.922 -3.755", "O 1.037 0.493 -0.158", "O 1.082 2.526 -1.942", "O -0.109 -1.169 -2.031", "H -1.722 -2.529 -0.430", "H -1.002 -2.503 1.053", "H 1.459 -2.141 0.977", "H 0.973 -3.040 -0.321", "H -1.229 1.335 -1.239", "H -1.756 1.020 0.282", "H -1.139 0.081 2.278", "H 0.194 -1.073 2.578", "H 0.444 2.569 2.925", "H 0.383 1.116 4.799", "H 2.239 1.042 3.325", "H -2.394 0.202 -1.003", "H 0.757 0.482 0.898", "H 1.146 1.830 -1.236", "H 0.246 1.589 -3.181", "H 2.107 -1.865 -0.506", "H 1.997 2.735 -2.183", "H -0.211 -0.450 -2.706", "H -2.184 -1.435 0.710", "H -1.090 1.288 -3.924"], "the products' complex": ["N 1.814 0.234 -0.585", "Si -0.125 0.655 -0.741", "N -0.314 0.270 0.941", "N -2.027 1.032 -0.921", "C 0.013 -3.335 0.368", "Si -1.757 -3.292 -0.234", "O 0.700 2.524 2.374", "O -0.315 -0.443 -1.976", "O 2.196 3.411 0.256", "O 0.197 2.216 -1.177", "H 2.275 0.789 0.145", "H 2.317 0.437 -1.455", "H 0.309 1.729 1.923", "H -1.251 0.094 1.300", "H -2.615 0.203 -0.780", "H -2.349 1.747 -0.260", "H 0.072 -3.045 1.429", "H 0.428 -4.351 0.263", "H -1.834 -3.557 -1.695", "H -2.403 -1.981 0.031", "H -2.566 -4.334 0.456", "H -2.244 1.387 -1.858", "H 0.641 -2.646 -0.217", "H 1.735 3.186 1.104", "H 2.186 4.378 0.207", "H 0.319 -0.413 1.354", "H 0.435 -0.987 -2.252", "H 0.975 2.674 -0.773", "H 2.004 -0.750 -0.363", "H 1.183 2.169 3.136"]}, "run_times": ["search by a learned potential (OrbMol-v2) plus a model of solvation (30 atoms): 849 s on 32 vCPUs (AMD EPYC).", "convergence of saddles, with the descents to their ends, by B3LYP-D4 in C-PCM water, in PySCF, 3 runs (30 atoms): 758 to 1,100 s each on 8 vCPUs (AMD EPYC, Intel Xeon).", "relaxation of the lowest candidates by B3LYP-D4 in C-PCM water, in PySCF, 4 runs (30 atoms): 349 to 458 s each on 8 vCPUs (AMD EPYC, Intel Xeon).", "vibrations by B3LYP-D4 in C-PCM water, in PySCF, 8 runs (17 to 30 atoms): 126 to 1,088 s each on 16 vCPUs (AMD EPYC, Intel Xeon).", "search by a learned potential (OrbMol-v2) plus a model of solvation, 3 runs (12 to 17 atoms): 99 to 310 s each on 16 vCPUs (AMD EPYC).", "relaxation of the lowest candidates by B3LYP-D4 in C-PCM water, in PySCF, 5 runs (3 to 17 atoms): 17 to 254 s each on 4 vCPUs (AMD EPYC, Intel Xeon).", "vibrations by B3LYP-D4 in C-PCM water, in PySCF, 4 runs (3 to 13 atoms): 7 to 191 s each on 4 vCPUs (AMD EPYC, Intel Xeon).", "search by a learned potential (OrbMol-v2) plus a model of solvation, 2 runs (3 to 8 atoms): 10 to 21 s each on 4 vCPUs (AMD EPYC, Intel Xeon).", "def2-TZVPD single points in PySCF, in four functionals in SMD water, and in ωB97M-V also in C-PCM and a vacuum, 12 runs (3 to 30 atoms): 18 to 1,013 s each on 4 vCPUs (AMD EPYC)."]}